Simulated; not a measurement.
{"formula": "Y2Ir2Sn", "space_group": "Immm", "property": "band gap", "method": {"name": "HSE06, without phonons or spin–orbit coupling", "program": "dft", "known_error": "In our tests HSE06 closed several narrow gaps, of up to 0.3 eV, and an optical one of 0.75 eV. A zero can also be false where the real crystal has a lower symmetry."}, "structure": {"cell": {"a": 4.349, "b": 5.842, "c": 8.461}, "sites": [["Y", "4i", 0, 0, 0.2955], ["Ir", "4g", 0, 0.2808, 0], ["Sn", "2b", 0, 0.5, 0.5]], "relaxed_in": "r²SCAN", "starting_structure": "a calculated one from the Alexandria database"}, "values": {"band_gap_eV": 0.0, "band_gap_with_spin_orbit_eV": null}, "ground_state": {"method": "r²SCAN", "program": "dft", "energy_above_hull_meV_per_atom": 22, "band_gap_eV": 0.0, "band_gap_with_spin_orbit_eV": 0.0, "magnetic_order": "none"}, "notes_on_the_results": {"notes": ["HSE06 with spin–orbit coupling wasn't run, since so plain a metal would have no gap with it either.", "The remaining notes are on the crystal's structure and ground state.", "The crystal lies 22 meV per atom above another structure of this formula, one from Alexandria in space group C2/c."]}, "run_times": {"this_property": ["HSE06 single point with band energies (5 atoms, 180 k-points, bands at 10 k-points): 19 s on 16 vCPUs (AMD EPYC)."]}}